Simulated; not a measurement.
{"formula": "SrPdO2", "space_group": "Cmme", "property": "Bader charges", "method": {"name": "r²SCAN, with Bader's analysis of the density", "program": "our DFT code", "known_error": "In our tests on over 100 crystals, our DFT code's and VASP's mean charges of an element differed by 0.01 e in the median, and by about 0.3 e at most, in perchlorates, where our DFT code's match a calculation with all the electrons."}, "notes": ["A Bader charge is not an oxidation state: in a salt it's usually smaller, and in an alloy it also counts how the atoms share the space.", "Our own script averages the atoms' charges, and gives any maximum of the density on a bond between two like atoms of a non-metal or metalloid to those atoms.", "Electrons between the atoms, as in an electride, count as an atom's unless the density has a maximum there."], "structure": {"cell": {"a": 8.045, "b": 8.151, "c": 3.453}, "sites": [["Sr", "4c", 0, 0, 0], ["Pd", "4f", 0.25, 0.25, 0.5], ["O", "4b", 0.25, 0, 0.5], ["O", "4g", 0, 0.25, 0.4468]], "relaxed_in": "r²SCAN", "starting_structure": "a calculated one from the Alexandria database"}, "values": {"mean_charges_e": {"Sr": 1.59, "Pd": 0.78, "O": -1.19}, "mean_basin_volumes_Å3": {"Sr": 15.7, "Pd": 16.5, "O": 12.2}}, "ground_state": {"method": "r²SCAN", "program": "our DFT code", "energy_above_hull_meV_per_atom": 81, "magnetic_order": "none"}, "run_times": {"this_property": ["Our DFT code, r²SCAN single point with Bader charges (8 atoms, 720 k-points): 18 s on 4 vCPUs (AMD EPYC)."]}}